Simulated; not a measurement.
{"formula": "K2PdAt4", "space_group": "P4/mmm", "property": "relaxed structure and formation energy", "method": {"name": "r²SCAN+rVV10", "program": "our DFT code", "known_error": "On compounds with a large volume per atom in our tests, it missed measured formation enthalpies by 0.06 eV per atom and volumes by 1.7% on average."}, "notes": ["A learned potential took the relaxation's first steps, and DFT finished it. No distortion of lower symmetry was looked for, except any that an order of spins or orbitals brings, so the crystal may be unstable against one.", "The values with spin–orbit coupling rest on a further run, with no atom moved. All the others leave it out. In our tests on six compounds, our DFT code and VASP differed by 0.01 eV per atom on average in the coupling's effect on the formation energy.", "The hull is built from a list of measured and predicted phases of these elements, in the same method. Most of those were relaxed by a learned potential and then loosely by DFT, which in a few left the potential's cell as it was.", "Our list of phases has no other structure of this formula, so none was compared.", "Nearly all the compounds of At from which the hull is built are copies of like elements' compounds, so a missing competing phase is likelier than usual.", "Spin–orbit coupling, left out unless a result names it, is strong in At. In our r²SCAN tests it raised four astatides' formation energies by 0.2 eV per At atom, lowered KAtF₄'s by as much, and narrowed the astatides' gaps by up to 0.9 eV.", "Astatine has no stable isotope, so this crystal is radioactive.", "Its two gaps alone don't show whether spin–orbit coupling has inverted the bands.", "With spin–orbit coupling a gap in r²SCAN+rVV10 is usually too narrow, unless the bands are inverted, so it needn't be nearer the real one than the gap without."], "caution": "Some of these results are doubtful; see the notes after them.", "values": {"formation_energy_eV_per_atom": -0.853, "energy_above_hull_meV_per_atom": 60, "band_gap_eV": 0.38, "gap_is_direct": false, "least_direct_gap_eV": 0.7, "density_g_per_cm3": 5.57, "volume_Å3_per_atom": 43.62, "magnetic_order": "none", "formation_energy_with_spin_orbit_eV_per_atom": -0.762, "band_gap_with_spin_orbit_eV": 0.16, "least_direct_gap_with_spin_orbit_eV": 0.58, "dimensions_of_bonding": 3, "is_polar": false, "nearest_neighbours_Å": {"Pd–At": 2.73, "K–At": 3.69}, "neighbours": {"K": "8 At at 3.69 Å [KAt₈ cube]", "Pd": "4 At at 2.73 Å [PdAt₄ square]", "At": "1 Pd at 2.73 Å and 4 K at 3.69 Å"}, "lowest_mixture_of_other_formulas": [{"formula": "KAt", "space_group": "Fm-3m", "share_of_atoms": 0.571, "formation_energy_eV_per_atom": -1.491, "structure_is_by_analogy": true}, {"formula": "PdAt2", "space_group": "P2_1/c", "share_of_atoms": 0.429, "formation_energy_eV_per_atom": -0.143, "structure_is_by_analogy": true}], "energy_above_that_mixture_meV_per_atom": 60}, "structure": {"cell": {"a": 8.126, "c": 4.624}, "sites": [["K", "2e", 0, 0.5, 0.5], ["Pd", "1a", 0, 0, 0], ["At", "4j", 0.2375, 0.2375, 0]], "relaxed_in": "r²SCAN+rVV10", "before_relaxation": {"source": "a guess, made by putting other elements into another crystal's structure, with its cell estimated from like compounds, by learned potentials and a fit to DFT's volumes", "space_group": "P4/mmm", "cell": {"a": 8.246, "c": 4.731}, "sites": [["K", "2e", 0, 0.5, 0.5], ["Pd", "1a", 0, 0, 0], ["At", "4j", 0.2343, 0.2343, 0]]}}, "notes_on_the_results": {"notes": ["With a gap as narrow as this crystal's, r²SCAN+rVV10 can put the wrong valley lowest, as it does in Ge.", "The formation energy is relative to bcc K, fcc Pd (ferromagnetic in r²SCAN+rVV10, unlike the real metal; the moments lower that metal by about 10 meV per Pd atom) and solid At₂ (a calculated form, as the solid has never been made).", "The relaxed crystal is itself among the listed phases, one built by analogy with a form of K₂PdBr₄.", "No moments survive from a start with parallel spins.", "The band gap is indirect, from Z to M. The least direct gap lies at M.", "In r²SCAN+rVV10, a gap as narrow as this crystal's is often half the real one, or less."]}, "run_times": {"relaxation_and_ground_state": ["The learned potential PET-MAD, first guess at the structure, which DFT may not use (7 atoms): 14 s on 4 vCPUs (AMD EPYC).", "Our DFT code, r²SCAN+rVV10 single point, 3 runs (7 atoms): from 20 s (54 k-points) to 64 s (45 k-points, spin-polarised) on 4 vCPUs (Intel Xeon), summing to 1.9 min.", "Our DFT code, r²SCAN+rVV10 relaxation (7 atoms, 54 k-points, 19 steps): 5.9 min on 4 vCPUs (Intel Xeon).", "Our DFT code, r²SCAN+rVV10 relaxation (7 atoms, 128 k-points, 3 steps): 21 s on 16 vCPUs (Intel Xeon).", "Our DFT code, r²SCAN+rVV10 single point with band energies, 2 runs (7 atoms, 72 k-points): 30 s (bands at 21 k-points) and 40 s (bands at 54 k-points) on 4 vCPUs (Intel Xeon).", "Our DFT code, r²SCAN+rVV10+SOC single point with band energies, 2 runs (7 atoms, 54 k-points): 33 s (bands at 10 k-points) and 3.9 min (with a search for the band edges over many further k-points) on 16 vCPUs.", "Together these used 1.9 vCPU-hours."]}}